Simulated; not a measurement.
{"formula": "Rb7Mn12Sb12", "space_group": "C2/m", "property": "altermagnetism and spin splitting", "method": {"name": "r²SCAN+rVV10", "program": "dft", "known_error": "Its classing of a given order agreed with a second analysis for all 137 antiferromagnets in our tests, so it is as sure as the calculated order and structure."}, "notes": ["These values belong to the calculated collinear order, which may well not be the real one, and another order would have others.", "The values leave out spin–orbit coupling.", "The remaining notes are on the crystal's structure and ground state.", "r²SCAN+rVV10 can give a metal moments that are too large, or that the real one lacks, and can choose the wrong order.", "r²SCAN's large moments on Mn made several metals' volumes over 5% too large in our tests."], "structure": {"cell": {"a": 26.367, "b": 4.402, "c": 16.567, "beta": 102.9}, "sites": [["Rb", "2a", 0, 0, 0], ["Rb", "4i", 0.0782, 0, 0.5592], ["Rb", "4i", 0.12, 0, 0.87], ["Rb", "4i", 0.2388, 0, 0.71], ["Mn", "4i", 0.0465, 0, 0.2891], ["Mn", "4i", 0.1655, 0, 0.1245], ["Mn", "4i", 0.2101, 0, 0.4577], ["Mn", "4i", 0.2787, 0, 0.9598], ["Mn", "4i", 0.3733, 0, 0.6171], ["Mn", "4i", 0.399, 0, 0.8018], ["Sb", "4i", 0.1518, 0, 0.2915], ["Sb", "4i", 0.2692, 0, 0.1224], ["Sb", "4i", 0.3153, 0, 0.4615], ["Sb", "4i", 0.3835, 0, 0.955], ["Sb", "4i", 0.4783, 0, 0.6217], ["Sb", "4i", 0.4973, 0, 0.1997]], "relaxed_in": "r²SCAN+rVV10", "starting_structure": "a measured one from the Crystallography Open Database"}, "values": {"is_altermagnet": false, "largest_spin_moment_within_a_sphere_μB": 4.17}, "ground_state": {"method": "r²SCAN+rVV10", "program": "dft", "energy_above_hull_meV_per_atom": 2, "magnetic_order": "antiferromagnetic"}, "notes_on_the_results": {"notes": ["In the calculated order, spins are parallel out to 2.98 Å, and opposed in all of the Mn4–Mn4 pairs at 3.13 Å and in all of the Mn2–Mn4 pairs at 3.14 Å. An element's sites are numbered as they come in the structure. The real crystal's pattern can be another.", "It isn't an altermagnet, since an inversion takes one spin's atoms to the other's, which makes the two spins' bands the same at every k-point. None of the orders that were searched is one."]}}